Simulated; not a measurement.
{"formula": "Ba4Au2AsP", "space_group": "P2/m", "property": "Seebeck coefficient against doping and temperature", "of": {"carriers": "holes"}, "method": {"name": "Boltzmann equation at a constant relaxation time, on HSE06's bands with spin–orbit coupling, as our own script fitted them to its levels and r²SCAN's", "program": "The DFT code and BoltzTraP2 26.3.1", "known_error": "In our tests on 16 doped crystals with gaps under 1 eV in r²SCAN, it missed 66 measured coefficients by 20 μV/K in the median, and nine in ten by under 70."}, "notes": ["BoltzTraP2 interpolated the bands from 216 k-points that symmetry leaves distinct, and misses further points near the edges by about 2 meV.", "Each mass is that of one parabolic band with as many holes and the same conductivity or Seebeck coefficient. Those are of the holes alone, and count the undoped crystal's own among them.", "The values without an axis are for grains of all orientations side by side. In so low a symmetry the axes are the conductivity's principal ones, which are found anew at each doping and temperature.", "While one sign of carrier conducts, the coefficient depends on how the relaxation time changes with energy, and not on its length. The second set of values has scattering in proportion to the density of states, which in doped crystals missed measurements by more, nearly always falling short, and sometimes had the wrong sign.", "Doping only moves the Fermi level in the static crystal's bands, which is crude at 10²¹ per cm³. Phonon drag and polarons are left out, and whether the crystal can be so doped or so heated isn't calculated.", "The remaining notes are on the crystal's structure and ground state.", "With spin–orbit coupling a gap in r²SCAN+rVV10 is usually too narrow, so it needn't be nearer the real one than the gap without."], "caution": "Some of these results are doubtful; see the notes after them.", "values": {"net_doping_per_cm3": [1e+18, 1e+19, 1e+20, 1e+21], "seebeck_coefficient_microvolt_per_K": {"300 K": [656, 459, 269, 113], "600 K": [765, 582, 385, 199], "900 K": [-474, 406, 449, 260]}, "seebeck_coefficient_with_scattering_by_density_of_states_microvolt_per_K": {"300 K": [531, 335, 150, 7], "600 K": [516, 478, 283, 103], "900 K": [-550, -382, 333, 187]}, "seebeck_coefficient_by_axis_microvolt_per_K": {"best conducting": {"300 K": [642, 445, 256, 99], "600 K": [760, 571, 375, 190], "900 K": [-526, 464, 444, 256]}, "second": {"300 K": [645, 448, 259, 104], "600 K": [759, 577, 381, 203], "900 K": [-417, 414, 462, 276]}, "third": {"300 K": [716, 519, 326, 151], "600 K": [784, 606, 408, 207], "900 K": [-467, 310, 439, 246]}}, "conductivity_over_relaxation_time_1e18_per_ohm_m_s": {"300 K": [0.011, 0.11, 1.0, 6.4], "600 K": [0.0046, 0.046, 0.45, 3.8], "900 K": [0.044, 0.038, 0.31, 2.9]}, "conductivity_over_relaxation_time_by_axis_1e18_per_ohm_m_s": {"best conducting": {"300 K": [0.016, 0.16, 1.4, 8.3], "600 K": [0.006, 0.06, 0.58, 4.7], "900 K": [0.052, 0.046, 0.39, 3.6]}, "second": {"300 K": [0.012, 0.11, 1.0, 6.2], "600 K": [0.0045, 0.045, 0.44, 3.6], "900 K": [0.041, 0.038, 0.31, 2.9]}, "third": {"300 K": [0.0055, 0.055, 0.54, 4.7], "600 K": [0.0033, 0.033, 0.33, 2.9], "900 K": [0.04, 0.031, 0.23, 2.1]}}, "undoped_seebeck_coefficient_microvolt_per_K": {"600 K": -750, "900 K": -531}, "undoped_seebeck_coefficient_with_scattering_by_density_of_states_microvolt_per_K": {"600 K": -778, "900 K": -516}, "undoped_seebeck_coefficient_by_axis_microvolt_per_K": {"best conducting": {"600 K": -784, "900 K": -552}, "second": {"600 K": -698, "900 K": -529}, "third": {"600 K": -758, "900 K": -505}}, "undoped_conductivity_over_relaxation_time_1e18_per_ohm_m_s": {"600 K": 0.0017, "900 K": 0.066}, "undoped_conductivity_over_relaxation_time_by_axis_1e18_per_ohm_m_s": {"best conducting": {"600 K": 0.002, "900 K": 0.079}, "second": {"600 K": 0.0015, "900 K": 0.06}, "third": {"600 K": 0.0015, "900 K": 0.06}}, "undoped_carriers_of_each_sign_per_cm3": {"600 K": 2.2e+16, "900 K": 1e+18}, "fermi_level_below_the_valence_band_top_eV": {"300 K": [-0.13, -0.07, -0.01, 0.07], "600 K": [-0.35, -0.23, -0.11, 0.01], "900 K": [-0.56, -0.42, -0.24, -0.05]}, "conductivity_mass_in_electron_masses": {"300 K": [2.6, 2.6, 2.8, 4.4], "600 K": [6.1, 6.1, 6.3, 7.5], "900 K": [9.0, 9.0, 9.1, 9.8]}, "seebeck_mass_in_electron_masses": {"300 K": [3.5, 3.5, 3.7, 4.2], "600 K": [4.6, 4.6, 4.6, 4.8], "900 K": [5.2, 5.2, 5.2, 5.3]}, "highest_power_factor_over_relaxation_time_1e10_W_per_m_K2_s": {"300 K": 9.6, "600 K": 15, "900 K": 19}, "doping_at_that_power_factor_per_cm3": {"300 K": 4e+20, "600 K": 1e+21, "900 K": 1e+21}, "seebeck_coefficient_at_that_power_factor_microvolt_per_K": {"300 K": 165, "600 K": 199, "900 K": 260}, "gap_of_these_bands_eV": 0.93}, "structure": {"cell": {"a": 7.964, "b": 4.74, "c": 8.211, "beta": 110.1}, "sites": [["Ba", "2m", 0.2737, 0, 0.7541], ["Ba", "2n", 0.2749, 0.5, 0.2619], ["Au", "1a", 0, 0, 0], ["Au", "1f", 0, 0.5, 0.5], ["As", "1e", 0.5, 0.5, 0], ["P", "1g", 0.5, 0, 0.5]], "relaxed_in": "r²SCAN+rVV10", "starting_structure": "a calculated one from the Alexandria database"}, "ground_state": {"method": "r²SCAN+rVV10", "program": "dft", "energy_above_hull_meV_per_atom": 90, "magnetic_order": "none"}, "notes_on_the_results": {"notes": ["The bands are r²SCAN's, corrected by a fit to HSE06's own levels at 38 k-points. Near the edges the fit misses a point that is left out of it by about 5 meV, on average.", "The bands have a gap of 0.93 eV, against a gap of 0.67 eV in r²SCAN with spin–orbit coupling. HSE06 was made self-consistent on a thin k-mesh, which can widen a narrow gap by about 0.05 eV.", "Within 0.3 eV of their top, the valence bands have maxima at the zone-boundary point k = (0.5, 0, 0) (one valley), at the zone-boundary point k = (0, 0.5, 0.5) (one valley, 0.02 eV lower), at the zone-boundary point k = (0, 0.5, 0.5) (one valley, 0.09 eV lower), at the zone-boundary point k = (0.5, 0, 0) (one valley, 0.10 eV lower) and further off at other points. Here k is in the reciprocal axes of the conventional cell. Valleys with a barrier of under 15 meV between them count as one.", "The undoped crystal's own electrons and holes change the coefficient by 10 μV/K or more up to 10¹⁸ per cm³ at 600 K and up to 10¹⁹ at 900 K, and the second set's often at heavier doping and lower temperature too. Those values, of which some even have their sign reversed, hang on the gap, and on giving electrons and holes the same relaxation time.", "The undoped values hang on the gap, and the coefficient above all on the assumption that electrons and holes have the same relaxation time. At 600 K they hold only for a perfect crystal, since a real one's defects can outnumber so few carriers. At 600 K the coefficient can be tens of μV/K off, since the sums count no state over 18 kT from the Fermi level. At 300 K the gap is too wide for the sums to give them.", "The highest power factor is sought among the dopings of 10¹⁷ to 10²¹ per cm³ that give the coefficient the carriers' own sign, and leave the Fermi level within 0.5 eV of the gap. At 600 and 900 K it is still rising at one of those limits.", "The remaining notes are on the crystal's structure and ground state.", "At its size, the gap in r²SCAN+rVV10 is typically 20 to 40% too narrow, by our tests, and can be under half the real one."]}, "run_times": {"this_property": ["r²SCAN single point, 2 runs (8 atoms): 10 s (32 k-points) and 19 s (140 k-points) on 4 vCPUs (AMD EPYC).", "r²SCAN single point with band energies (8 atoms, 80 k-points, bands at 139 k-points): 23 s on 16 vCPUs (AMD EPYC).", "r²SCAN single point with band energies (8 atoms, 80 k-points, bands at 51 k-points): 23 s on 4 vCPUs (AMD EPYC).", "r²SCAN+SOC single point with band energies, 5 runs (8 atoms, 60 k-points): from 11 s (bands at 8 k-points) to 41 s (bands at 121 k-points) on 16 vCPUs (AMD EPYC), summing to 1.7 min.", "Gaussian-process model of a hybrid's correction to the bands, 3 runs: 2 s each on 4 vCPUs (AMD EPYC), summing to 6 s.", "HSE06+SOC single point with band energies, 2 runs (8 atoms, 18 k-points, light settings): 56 s (bands at 12 k-points) and 94 s (bands at 18 k-points) on 16 vCPUs (AMD EPYC).", "BoltzTraP2, band interpolation and Boltzmann transport (8 atoms, 10 bands, 216 irreducible k-points): 5 s on 4 vCPUs (AMD EPYC).", "BoltzTraP2, band interpolation and search for valleys (8 atoms, 10 bands, 216 irreducible k-points): 3 s on 4 vCPUs (AMD EPYC).", "Together these used 78 vCPU-minutes."]}}